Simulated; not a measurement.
{"material": "amorphous Hf₀.₈Be₀.₂O₁.₈ on Si", "family": "amorphous insulators on silicon, germanium and other cubic channels", "design": {"channel": "Si", "host": "Hf", "guest": "Be", "share": 0.2, "nitrogen": 0}, "what": "one cell of amorphous Hf₀.₈Be₀.₂O₁.₈", "formula": "Be7Hf28O63", "method": "Quenched from the melt with the learned potential PET-MAD, which also gave the vibrations, and relaxed with its cell in r²SCAN (our DFT code). The gap with vibrations is from one snapshot, so its difference from the gap at rest is noisy. A gap is at Γ. It passes over one filled level for every 20 anions, and up to as many empty ones that are spread over fewer than ten atoms. The optical permittivity is from r²SCAN in VASP.", "check_against_measurements": {"summary": "This method failed its check, against internal photoemission from one group on 12 channels and photoemission from seven groups on silicon. Between channels, a change in the insulator's conduction edge over the channel's valence edge was 0.68 eV off (root mean square), where 0.5 was allowed and predicting no change gives 0.70. A change of insulator was 0.69 eV off for electrons, against 0.64, and 0.87 for holes, against 0.92. Without silica, both were about twice as far off as predicting no change. Against internal photoemission, the conduction edges of insulators other than silica lay 0.5 eV too low on silicon, on average, and 0.5 eV too high on germanium. Barriers for holes were 0.7 eV too high on average, and Al₂O₃'s and HfO₂'s on silicon 0.9 to 2.3 eV too high. Nine of the alloy channels weren't compared, SiGe among them. The channel's gap, which the barrier for electrons subtracts, is unchecked, as are the density, the permittivity and the bonds.", "properties": {}}, "caveats": ["By our own rule, a cell is partly crystallised if its cations' strongest Bragg peak is over half a perfect crystal's. Glassy ones have 0.15 to 0.4 of it, and some lie between.", "The hybrid's gaps of these glasses can miss those of real films by about 2 eV either way. Silica's is 9.9 eV against a measured 8.9 (Afanas'ev and Stesmans, 2000)."], "quench_ps": 14.4, "partly_crystallised": false, "density_g_cm3": 8.381, "optical_permittivity_zz": 4.044, "gap_ev": {"r2scan": 4.742, "hse06": 5.864, "dielectric_dependent_pbe0": 6.604, "dielectric_dependent_pbe0_with_vibrations": 6.271}, "cations": {"Be": {"anions_around": 3.571, "median_bond_angstrom": 1.587}, "Hf": {"anions_around": 6.5, "median_bond_angstrom": 2.134}}, "largest_force_left_ev_angstrom": 0.029, "structure_from_learned_potential": {"lattice_angstrom": [[10.662, 0.0, 0.0], [0.0, 10.662, 0.0], [0.0, 0.0, 10.662]], "sites_fractional": [["Be", 0.468, 0.4665, 0.2605], ["Hf", 0.9239, 0.4645, 0.6561], ["Be", 0.1751, 0.7542, 0.3061], ["Hf", 0.0131, 0.7815, 0.0371], ["Hf", 0.4647, 0.3752, 0.9824], ["O", 0.9898, 0.6384, 0.6195], ["O", 0.9083, 0.7106, 0.1781], ["Hf", 0.979, 0.3501, 0.325], ["O", 0.8368, 0.4797, 0.2968], ["O", 0.7704, 0.9494, 0.2006], ["O", 0.4799, 0.8516, 0.2261], ["O", 0.5969, 0.6986, 0.7381], ["O", 0.224, 0.6681, 0.5792], ["Hf", 0.418, 0.9341, 0.3869], ["O", 0.5181, 0.6003, 0.3292], ["O", 0.9626, 0.962, 0.009], ["O", 0.2431, 0.3207, 0.5451], ["O", 0.6508, 0.3355, 0.9765], ["Hf", 0.4779, 0.7464, 0.8664], ["O", 0.6985, 0.5782, 0.1295], ["Hf", 0.627, 0.5199, 0.7243], ["O", 0.9592, 0.7337, 0.8635], ["Be", 0.6989, 0.9529, 0.7447], ["O", 0.0712, 0.7867, 0.4074], ["Hf", 0.2321, 0.5605, 0.1294], ["O", 0.4278, 0.1486, 0.652], ["Hf", 0.7767, 0.1947, 0.8363], ["Hf", 0.4342, 0.061, 0.8309], ["O", 0.7415, 0.0709, 0.6571], ["O", 0.6334, 0.0293, 0.8562], ["O", 0.2519, 0.9181, 0.2895], ["O", 0.5218, 0.5236, 0.5604], ["O", 0.4169, 0.7862, 0.4977], ["O", 0.7567, 0.4899, 0.5689], ["O", 0.0919, 0.4774, 0.764], ["Hf", 0.2978, 0.8872, 0.0989], ["Hf", 0.296, 0.8495, 0.648], ["O", 0.9745, 0.3669, 0.5036], ["O", 0.0444, 0.2021, 0.0397], ["O", 0.0666, 0.0964, 0.5695], ["Hf", 0.6644, 0.4969, 0.4115], ["O", 0.0072, 0.9463, 0.2401], ["O", 0.2403, 0.0734, 0.068], ["O", 0.9397, 0.0778, 0.8025], ["Hf", 0.1007, 0.0034, 0.3999], ["Hf", 0.0611, 0.3772, 0.924], ["Hf", 0.5985, 0.1804, 0.586], ["Hf", 0.2208, 0.175, 0.6488], ["O", 0.6194, 0.3015, 0.4502], ["O", 0.2523, 0.0145, 0.776], ["Hf", 0.1067, 0.057, 0.9157], ["O", 0.3829, 0.4167, 0.3694], ["O", 0.7481, 0.6905, 0.3544], ["O", 0.9238, 0.4265, 0.0417], ["O", 0.9019, 0.3287, 0.8018], ["O", 0.0687, 0.17, 0.2942], ["Hf", 0.76, 0.3952, 0.1173], ["Hf", 0.5378, 0.6845, 0.1504], ["O", 0.801, 0.5717, 0.7826], ["O", 0.3197, 0.1873, 0.3357], ["O", 0.2642, 0.635, 0.316], ["O", 0.2991, 0.7232, 0.7968], ["O", 0.462, 0.8937, 0.731], ["O", 0.9074, 0.9548, 0.4647], ["Be", 0.3026, 0.3103, 0.4202], ["Hf", 0.9168, 0.0905, 0.1494], ["Hf", 0.9352, 0.966, 0.6524], ["O", 0.4125, 0.234, 0.8844], ["O", 0.091, 0.8464, 0.6633], ["O", 0.777, 0.1221, 0.0166], ["O", 0.7984, 0.8496, 0.728], ["O", 0.1703, 0.8717, 0.9577], ["O", 0.6195, 0.789, 0.0084], ["O", 0.1367, 0.4135, 0.237], ["O", 0.8408, 0.2498, 0.2302], ["O", 0.5572, 0.0946, 0.1707], ["O", 0.4422, 0.9443, 0.9812], ["Hf", 0.1172, 0.661, 0.782], ["Be", 0.8359, 0.7144, 0.7842], ["Be", 0.8056, 0.6178, 0.2302], ["Hf", 0.2226, 0.2388, 0.1609], ["O", 0.1592, 0.7457, 0.1587], ["O", 0.4239, 0.5161, 0.1296], ["O", 0.1458, 0.2268, 0.8139], ["O", 0.5403, 0.0696, 0.4284], ["O", 0.376, 0.7144, 0.0438], ["O", 0.4929, 0.531, 0.8725], ["Hf", 0.5114, 0.2191, 0.2939], ["Be", 0.0828, 0.7212, 0.5412], ["O", 0.2333, 0.3857, 0.0202], ["Hf", 0.8648, 0.8355, 0.3208], ["O", 0.5985, 0.3873, 0.2438], ["Hf", 0.64, 0.9807, 0.0573], ["Hf", 0.3688, 0.5944, 0.4693], ["O", 0.1216, 0.5985, 0.9757], ["O", 0.6518, 0.2989, 0.7258], ["O", 0.271, 0.9899, 0.5133], ["O", 0.4057, 0.2795, 0.1417]]}, "structure_after_r2scan": {"lattice_angstrom": [[10.559, -0.074, 0.188], [-0.074, 10.55, -0.058], [0.188, -0.058, 10.798]], "sites_fractional": [["Be", 0.4701, 0.4687, 0.2598], ["Hf", 0.9219, 0.462, 0.6569], ["Be", 0.1713, 0.7507, 0.3059], ["Hf", 0.0108, 0.7734, 0.035], ["Hf", 0.4662, 0.3734, 0.9846], ["O", 0.9902, 0.6371, 0.6207], ["O", 0.9085, 0.7137, 0.1837], ["Hf", 0.9759, 0.3515, 0.3259], ["O", 0.8379, 0.4813, 0.2953], ["O", 0.7663, 0.949, 0.2048], ["O", 0.4913, 0.8517, 0.2181], ["O", 0.594, 0.6978, 0.7313], ["O", 0.2248, 0.6718, 0.5769], ["Hf", 0.4225, 0.9318, 0.3797], ["O", 0.5183, 0.6027, 0.3254], ["O", 0.9605, 0.9568, 0.0134], ["O", 0.2479, 0.326, 0.5519], ["O", 0.6545, 0.3327, 0.9776], ["Hf", 0.4767, 0.7438, 0.8641], ["O", 0.7038, 0.5793, 0.1331], ["Hf", 0.623, 0.5177, 0.7183], ["O", 0.9549, 0.7287, 0.8645], ["Be", 0.6963, 0.9507, 0.7456], ["O", 0.0728, 0.79, 0.4107], ["Hf", 0.2344, 0.5636, 0.1251], ["O", 0.4326, 0.1501, 0.6566], ["Hf", 0.7725, 0.196, 0.8425], ["Hf", 0.4348, 0.0586, 0.8339], ["O", 0.743, 0.0687, 0.6578], ["O", 0.6343, 0.0299, 0.8602], ["O", 0.2563, 0.9214, 0.2865], ["O", 0.5174, 0.5259, 0.5567], ["O", 0.4235, 0.7876, 0.4922], ["O", 0.7566, 0.49, 0.5665], ["O", 0.0923, 0.4776, 0.7604], ["Hf", 0.2924, 0.8873, 0.0964], ["Hf", 0.3026, 0.8522, 0.6447], ["O", 0.9712, 0.3635, 0.5026], ["O", 0.0448, 0.2015, 0.0391], ["O", 0.0722, 0.0978, 0.5704], ["Hf", 0.6635, 0.5012, 0.4136], ["O", 0.0074, 0.9494, 0.2438], ["O", 0.2389, 0.0727, 0.0645], ["O", 0.9389, 0.0756, 0.8069], ["Hf", 0.1053, 0.0093, 0.3976], ["Hf", 0.0655, 0.3786, 0.9201], ["Hf", 0.6043, 0.1797, 0.5847], ["Hf", 0.2286, 0.1747, 0.649], ["O", 0.6191, 0.3022, 0.4507], ["O", 0.2538, 0.0119, 0.776], ["Hf", 0.104, 0.0547, 0.9153], ["O", 0.3823, 0.4139, 0.3667], ["O", 0.7481, 0.6898, 0.3619], ["O", 0.9265, 0.4257, 0.0401], ["O", 0.9032, 0.3279, 0.8033], ["O", 0.0646, 0.1732, 0.2918], ["Hf", 0.7619, 0.3929, 0.1192], ["Hf", 0.5404, 0.6818, 0.1442], ["O", 0.7946, 0.5687, 0.7804], ["O", 0.3069, 0.1873, 0.3385], ["O", 0.265, 0.6366, 0.3123], ["O", 0.3011, 0.7234, 0.7915], ["O", 0.4689, 0.8964, 0.7279], ["O", 0.9078, 0.9605, 0.4667], ["Be", 0.2946, 0.3118, 0.4213], ["Hf", 0.9145, 0.0888, 0.1517], ["Hf", 0.9351, 0.9697, 0.6522], ["O", 0.4123, 0.2332, 0.8866], ["O", 0.0913, 0.8473, 0.6639], ["O", 0.775, 0.1214, 0.0219], ["O", 0.7983, 0.8474, 0.7297], ["O", 0.1695, 0.8676, 0.9569], ["O", 0.6217, 0.7854, 0.001], ["O", 0.1354, 0.4159, 0.2361], ["O", 0.8379, 0.2503, 0.2308], ["O", 0.5495, 0.0929, 0.177], ["O", 0.4412, 0.9394, 0.9795], ["Hf", 0.1168, 0.6628, 0.7779], ["Be", 0.8339, 0.713, 0.7839], ["Be", 0.8067, 0.6186, 0.2352], ["Hf", 0.2197, 0.2401, 0.1589], ["O", 0.1541, 0.7455, 0.1605], ["O", 0.4271, 0.5143, 0.1305], ["O", 0.1497, 0.226, 0.814], ["O", 0.5377, 0.0716, 0.4291], ["O", 0.3721, 0.7105, 0.0439], ["O", 0.493, 0.5308, 0.8752], ["Hf", 0.5048, 0.2224, 0.2997], ["Be", 0.0827, 0.7281, 0.5447], ["O", 0.2374, 0.3873, 0.0187], ["Hf", 0.8626, 0.8402, 0.325], ["O", 0.5986, 0.3875, 0.2458], ["Hf", 0.637, 0.978, 0.0631], ["Hf", 0.3675, 0.5943, 0.4642], ["O", 0.1227, 0.5986, 0.9728], ["O", 0.6525, 0.2993, 0.7262], ["O", 0.2767, 0.9905, 0.5125], ["O", 0.4052, 0.2778, 0.1436]]}, "run_times": ["r²SCAN and HSE06 on the channel's crystal in our DFT code (8 atoms): 26 s on 16 vCPUs (Intel Xeon).", "melt, quench and vibrations of the glass with PET-MAD, 6 runs (98 atoms): 2,570 to 3,251 s each on 4 vCPUs (AMD EPYC).", "r²SCAN relaxation of the glass in our DFT code, 6 runs (98 atoms): 114 to 414 s each on 16 vCPUs (AMD EPYC, Intel Xeon).", "levels of the glass in our DFT code, once with HSE06 and twice with dielectric-dependent PBE0, 6 runs (98 atoms): 385 to 1,327 s each on 16 vCPUs (AMD EPYC, Intel Xeon).", "melt and quench of the insulator on the channel with PET-MAD, 10 runs (216 atoms): 940 to 1,894 s each on 16 vCPUs (AMD EPYC).", "r²SCAN relaxation of the stack in our DFT code, 10 runs (216 atoms): 102 to 387 s each on 16 vCPUs (AMD EPYC, Intel Xeon)."]}